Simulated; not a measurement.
{"formula": "Mn3CrTe8", "space_group": "R-3m", "property": "relaxed structure and formation energy", "method": {"name": "r²SCAN+rVV10", "program": "dft", "known_error": "On layered crystals in our tests, it missed measured formation enthalpies by 0.08 eV per atom and volumes by 1.9% on average. Its competing phases and elements may have used any of our builds. Put on one zero, their energies agreed within 0.13 meV per atom in nine of ten, but about one magnetic run in fifty ended in another state."}, "notes": ["A learned potential took the relaxation's first steps, and DFT finished it. No distortion of lower symmetry was looked for, except any that an order of spins or orbitals brings, so the crystal may be unstable against one.", "The values with spin–orbit coupling rest on a further run, with no atom moved and the spins started along c. All the others leave it out.", "The hull is built from a list of measured and predicted phases of these elements, in the same method. Most of those were relaxed by a learned potential and then loosely by DFT, which in a few left the potential's cell as it was.", "In our tests the cohesive energies of 22 transition metals missed by 0.4 eV per atom on average, and a compound carries its elements' errors in proportion.", "The states at the Fermi level are averaged over about 0.1 eV.", "A label such as Te1 counts that element's sites, in the structure's order.", "Our list of phases has no other structure of this formula, so none was compared.", "r²SCAN+rVV10 can give a metal moments that are too large, or that the real one lacks, and can choose the wrong order."], "values": {"formation_energy_eV_per_atom": -0.4, "energy_above_hull_meV_per_atom": 9, "cohesive_energy_eV_per_atom": 3.25, "band_gap_eV": 0.0, "states_at_fermi_level_per_eV_per_atom": 0.34, "unenhanced_sommerfeld_coefficient_mJ_per_K2_per_mol_of_atoms": 0.8, "density_g_per_cm3": 6.34, "volume_Å3_per_atom": 27.01, "magnetic_order": "ferromagnetic", "kind_of_order_is_decided_in_this_method": true, "net_moment_μB_per_formula_unit": 11.7, "formation_energy_with_spin_orbit_eV_per_atom": -0.403, "band_gap_with_spin_orbit_eV": 0.0, "states_at_fermi_level_with_spin_orbit_per_eV_per_atom": 0.33, "dimensions_of_bonding": 2, "is_polar": false, "nearest_neighbours_Å": {"Mn–Te": 2.69, "Cr–Te": 2.7}, "neighbours": {"Mn": "6 Te (2 at 2.69 and 4 at 2.70 Å) [MnTe₆ octahedron]", "Cr": "6 Te at 2.70 Å [CrTe₆ octahedron]", "Te1": "3 Mn at 2.69 Å", "Te2": "1 Cr at 2.70 Å and 2 Mn at 2.70 Å"}, "shortest_distances_of_other_pairs_Å": {"Mn–Mn": 3.84, "Mn–Cr": 3.84}, "lowest_mixture_of_other_formulas": [{"formula": "Mn2CrTe6", "space_group": "P-31m", "share_of_atoms": 0.75, "formation_energy_eV_per_atom": -0.409, "structure_is_from": "Alexandria"}, {"formula": "MnTe2", "space_group": "P-3m1", "share_of_atoms": 0.25, "formation_energy_eV_per_atom": -0.41, "structure_is_by_analogy": true}], "energy_above_that_mixture_meV_per_atom": 9}, "structure": {"cell": {"a": 7.674, "c": 19.061}, "sites": [["Mn", "9d", 0.5, 0, 0.5], ["Cr", "3b", 0, 0, 0.5], ["Te", "6c", 0, 0, 0.2471], ["Te", "18h", 0.1667, 0.8333, 0.0856]], "relaxed_in": "r²SCAN+rVV10", "before_relaxation": {"source": "a calculated one from the Alexandria database", "space_group": "R-3m", "cell": {"a": 7.649, "c": 19.553}, "sites": [["Mn", "9d", 0.5, 0, 0.5], ["Cr", "3b", 0, 0, 0.5], ["Te", "6c", 0, 0, 0.2451], ["Te", "18h", 0.1663, 0.8337, 0.0875]]}}, "notes_on_the_results": {"notes": ["Through its 6 Te, Mn shares edges with 4 Mn and 2 Cr. Through its 6 Te, Cr shares edges with 6 Mn.", "The strongest bonds, judged by their lengths, form layers, and the shortest contact between those is Te–Te at 3.95 Å.", "The formation energy is relative to antiferromagnetic δ-Mn (lower in r²SCAN+rVV10 than its usual form), antiferromagnetic bcc Cr and trigonal Te.", "The MnTe₂ in the mixture lies 5 meV per atom below a measured form, which is in space group Pa-3 (COD 1011352).", "The relaxed crystal is itself among the listed phases, one from Alexandria."]}, "run_times": {"relaxation_and_ground_state": ["The learned potential PET-OMat, first guess at the structure, which DFT may not use (12 atoms): 14 s on 4 vCPUs (AMD EPYC).", "r²SCAN+rVV10 single point (12 atoms, 3×3×3 k-mesh, spin-polarised): 15 s on 4 vCPUs (AMD EPYC).", "r²SCAN+rVV10 single point, 12 runs (spin-polarised, light settings): from 8 s (12 atoms, 5×5×5 k-mesh) to 98 s (48 atoms, 64 k-points) on 16 vCPUs (AMD EPYC), summing to 4.3 min.", "r²SCAN+rVV10 relaxation, 6 runs (spin-polarised): from 13 s (12 atoms, 5×5×5 k-mesh, 2 steps) to 49 s (24 atoms, 200 k-points, 5 steps) on 16 vCPUs (AMD EPYC), summing to 3.2 min.", "r²SCAN+rVV10 single point with band energies (12 atoms, 400 k-points, bands at 101 k-points, spin-polarised): 52 s on 16 vCPUs (AMD EPYC).", "r²SCAN+rVV10 single point with density of states (12 atoms, 4×4×4 k-mesh, 8×8×8 k-mesh for the density of states, spin-polarised): 18 s on 16 vCPUs (AMD EPYC).", "r²SCAN+rVV10+SOC single point with density of states (12 atoms, 4×4×4 k-mesh, 8×8×8 k-mesh for the density of states): 49 s on 16 vCPUs (AMD EPYC).", "Together these used 2.5 vCPU-hours."]}}